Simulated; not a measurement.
{"formula": "Ta3B4", "space_group": "Immm", "property": "lattice thermal conductivity", "of": {"temperature_K": 300}, "method": {"name": "the phonons' Boltzmann equation with three-phonon, four-phonon and isotope scattering but none by electrons, and wave-like tunnelling between branches, on forces from r²SCAN", "program": "The DFT code, phono3py 4.13 and FourPhonon 1.3, with our own scripts for the force constants", "known_error": "In our test on six metals, against the lattice's part in published calculations that have the electrons' scattering, three came within 15% and three were about 2 to 4 times too high, and four carbides and nitrides that we checked for their high values were 4 to 9 times too high."}, "notes": ["The conductivity is a mean over directions, for the perfect lattice as it is at 0 K, whether or not that survives to this temperature.", "The force constants were fitted to the forces in 148 randomly displaced supercells, without the long-range forces of Born charges, which need a gap.", "In r²SCAN the crystal has no gap, or one of under 0.1 eV. Heat that electrons carry, which is most of a good metal's, is left out, and so is their scattering of phonons. In our test, InAs, InSb and black phosphorus, whose calculated gaps are under 0.1 eV, came within 13% of their measured conductivities. Cu, TiC and θ-TaN came within 15% of the lattice's part in published calculations that have that scattering, but W was 4 times as high. Al was about 2 to 3.5 times as high as published even without it.", "The strongest bonds set the cubic forces' share, which says little of a loosely held atom.", "The carriers' medians are weighted by the heat that each mode carries, and that of the free path needn't be the product of the other two. These medians follow whichever modes still carry the heat, so more scattering can raise them.", "Branches are counted from the lowest at each wavevector.", "The phonons' mesh has 1,530 wavevectors, and a listed mode's share of the heat is that of all its equivalent wavevectors together. The modes nearest Γ also stand for the longer waves that the mesh misses, so their shares, and those of the lowest frequencies, depend on the mesh.", "The grains' walls are taken to scatter every phonon.", "The heat capacity and the diffusivity too are the vibrations' alone.", "The supercells' electrons are smeared by 0.2 eV, which weakens any anomaly that comes from the Fermi surface.", "Wavevectors q are in the reciprocal axes of the conventional cell.", "The values leave out spin–orbit coupling."], "structure": {"cell": {"a": 3.134, "b": 3.288, "c": 13.997}, "sites": [["Ta", "2a", 0, 0, 0], ["Ta", "4j", 0.5, 0, 0.1851], ["B", "4i", 0, 0, 0.4359], ["B", "4j", 0.5, 0, 0.3663]], "relaxed_in": "r²SCAN", "starting_structure": "a measured one from the Crystallography Open Database"}, "values": {"conductivity_W_per_m_K": 57, "conductivity_by_axis_W_per_m_K": {"a": 70, "b": 57, "c": 45}, "isotopically_pure_conductivity_W_per_m_K": 58, "conductivity_in_100_nm_grains_W_per_m_K": 24, "lattice_thermal_diffusivity_mm2_per_s": 20, "isochoric_heat_capacity_MJ_per_m3_K": 2.84, "heat_carriers": {"median_free_path_nm": 150, "median_speed_km_per_s": 3.0, "median_lifetime_ps": 51, "percent_of_heat_capacity_that_carries_half_the_heat": 3.0}, "frequency_below_which_heat_is_carried_cm-1": {"50%": 117, "90%": 176}, "percent_of_heat_by_frequency_cm-1": {"0 to 60": 13, "60 to 80": 12, "80 to 100": 13, "100 to 120": 14, "120 to 140": 16, "140 to 160": 14, "160 to 180": 11, "180 to 200": 5, "over 200": 3}, "percent_of_heat_by_branch": {"1": 27, "2": 17, "3": 28, "4": 6, "5": 9, "6": 3, "7 to 21": 10}, "modes_that_carry_the_most_heat": [{"branch": 3, "at": "q = (1/17, 0, 0)", "equivalent_wavevectors": 2, "frequency_cm-1": 41, "speed_km_per_s": 6.4, "lifetime_ps": 180, "percent_of_heat": 1.7}, {"branch": 3, "at": "q = (0, 1/15, 0)", "equivalent_wavevectors": 2, "frequency_cm-1": 42, "speed_km_per_s": 6.0, "lifetime_ps": 160, "percent_of_heat": 1.4}, {"branch": 3, "at": "q = (1/17, 1/15, 1/3)", "equivalent_wavevectors": 8, "frequency_cm-1": 80, "speed_km_per_s": 6.0, "lifetime_ps": 44, "percent_of_heat": 1.3}, {"branch": 3, "at": "q = (0, 0, 1/3)", "equivalent_wavevectors": 2, "frequency_cm-1": 52, "speed_km_per_s": 6.3, "lifetime_ps": 100, "percent_of_heat": 1.3}, {"branch": 3, "at": "q = (1/17, 0, 1/3)", "equivalent_wavevectors": 4, "frequency_cm-1": 65, "speed_km_per_s": 6.2, "lifetime_ps": 72, "percent_of_heat": 1.3}, {"branch": 3, "at": "q = (0, 1/15, 1/3)", "equivalent_wavevectors": 4, "frequency_cm-1": 69, "speed_km_per_s": 6.2, "lifetime_ps": 62, "percent_of_heat": 1.1}, {"branch": 3, "at": "q = (0, 2/15, 0)", "equivalent_wavevectors": 2, "frequency_cm-1": 81, "speed_km_per_s": 5.3, "lifetime_ps": 200, "percent_of_heat": 1.0}, {"branch": 3, "at": "q = (1/17, 1/15, 0)", "equivalent_wavevectors": 4, "frequency_cm-1": 62, "speed_km_per_s": 6.3, "lifetime_ps": 55, "percent_of_heat": 0.9}], "heat_capacity_weighted_anharmonic_linewidth_percent_of_frequency": 0.43, "cubic_forces_at_classical_thermal_displacements_percent_of_harmonic": 11, "four_phonon_percent_of_heat_carrying_phonons_scattering": 3, "tunnelling_percent_of_conductivity": 0}, "ground_state": {"method": "r²SCAN", "program": "dft", "energy_above_hull_meV_per_atom": 0, "magnetic_order": "none"}, "notes_on_the_results": {"notes": ["The conductivity would be 4% higher without four-phonon scattering, and 8% lower in the relaxation-time approximation.", "Our own correction for the longest sound waves, which phono3py's mesh samples poorly, gives 7% of the conductivity.", "A separate calculation of its harmonic spectrum, by frozen waves, found no imaginary mode at its own wavevectors."]}, "run_times": {"this_property": ["Drawing of randomly displaced supercells: 1 s on 4 vCPUs (AMD EPYC).", "r²SCAN single point, 152 runs: from 4 s (21 atoms, 72 k-points) to 58 s (35 atoms, 5×5×5 k-mesh) on 16 vCPUs, summing to 31 min.", "phono3py and FourPhonon, phonon Boltzmann transport with three-phonon scattering and randomly sampled four-phonon processes, after a fit of force constants to given forces (7 atoms, 1,530 three-phonon q-points): 3.2 min on 16 vCPUs (Intel Xeon).", "Together these used 9.2 vCPU-hours."]}}